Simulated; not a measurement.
{"formula": "Hf2AgIn", "space_group": "P4/mmm", "property": "electric field gradients and quadrupole couplings", "method": {"name": "r²SCAN", "program": "dft", "known_error": "In our tests on 74 crystals, 83 quadrupole couplings of various elements lay typically 10% from the measured ones, and within 25% four times in five, though small ones can be far off."}, "notes": ["The gradients are for atoms at rest. Vzz is the tensor's principal value of largest size. A coupling is the size of eQVzz/h, for the isotope's tabulated quadrupole moment Q (Stone, IAEA, INDC(NDS)-0833, 2021).", "Spin–orbit coupling is left out, which can move the gradients at and beside Hf and In. In our tests it moved some heavy elements' by next to nothing, and Bi's in Bi₂Se₃ by over half."], "caution": "Some of these results are doubtful; see the notes after them.", "values": {"sites": {"Hf": {"Vzz_1e21_V_per_m2": 11.9, "asymmetry": 0.0, "isotope": "177Hf", "quadrupole_coupling_size_MHz": 971, "highest_NQR_line_MHz": 208}, "Ag": {"Vzz_1e21_V_per_m2": -5.53, "asymmetry": 0.0}, "In": {"Vzz_1e21_V_per_m2": -12.6, "asymmetry": 0.0, "Vzz_axis": "along c", "isotope": "115In", "quadrupole_coupling_size_MHz": 235, "highest_NQR_line_MHz": 39.1}}}, "structure": {"cell": {"a": 3.097, "c": 8.453}, "sites": [["Hf", "2g", 0, 0, 0.2396], ["Ag", "1c", 0.5, 0.5, 0], ["In", "1d", 0.5, 0.5, 0.5]], "relaxed_in": "r²SCAN", "starting_structure": "a calculated one from the Alexandria database"}, "ground_state": {"method": "r²SCAN", "program": "dft", "energy_above_hull_meV_per_atom": 94, "magnetic_order": "none"}, "notes_on_the_results": {"notes": ["By Löwdin's projections, In's p orbital along the axis of Vzz holds 0.98 electrons, and the two across it 0.74 each on average. These counts move charge from anions to cations, so they compare only between sites with like neighbours, and to about 0.03 electron. In our tests such counts followed large changes of a gradient, but not always those of about 10%.", "At Hf and Ag, a coarser mesh of k-points may change the gradient by up to a quarter, or by 0.04 × 10²¹ V/m² where it is small."]}, "run_times": {"this_property": ["r²SCAN single point with electric field gradients (4 atoms, 12,168 k-points): 18 s on 16 vCPUs (AMD EPYC).", "r²SCAN single point with electric field gradients (4 atoms, 4,732 k-points): 21 s on 4 vCPUs (AMD EPYC).", "r²SCAN single point (4 atoms, 2,560 k-points): 14 s on 4 vCPUs (AMD EPYC).", "Together these used 7.1 vCPU-minutes."]}}